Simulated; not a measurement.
{"formula": "Pd2Pt9Zn", "space_group": "P4/mmm", "property": "orbital make-up of the electronic states", "method": {"name": "r²SCAN, with Löwdin's projections of the states", "program": "our DFT code", "known_error": "In our tests on 61 crystals, our DFT code and VASP agreed within 0.05 eV on a centre and 1 point on a share nine times in ten, but another choice of orbitals often changes a share by 10 to 60% of itself, and typically moves a centre by 0.1 eV, or by 0.3 for an early metal's d and 0.7 for a metal's p."}, "notes": ["Our DFT code projects the states on free atoms' orbitals, made orthogonal by Löwdin's method, and our own script averages over energy, so counts and shares are approximate.", "A shell's centre is the mean energy of the middle 80% of its filled states, over all its element's atoms, and its marks are the means around their 10% and 90% points. Its count includes its share of the bonds, so a formally empty shell has one too.", "In our tests against measurement (in arXiv:1505.05245 and arXiv:2007.11150), r²SCAN put the d states of Zn and Cd 1.6 to 3.2 eV too high.", "Energies are from the Fermi level, and states are counted down to −12 eV, or −17 for Zn 3d. A shell may have gaps between its marks, so its centre is a mean and needn't be a level. Weight in a distant band can pull a mark far out, and the centre too.", "Densities of states are of both spins, and are converged to about 5%, except beside narrow peaks and in dips. Those at the Fermi level are averaged over about 0.1 eV, so beside a steep edge they take in its tail.", "The rest of the states lies in shells that aren't named, such as most elements' outer s, or in no orbital, as between the atoms. Most metals' empty p shells aren't projected on, so their neighbours' counts and shares take in part of that weight.", "These states are calculated without spin–orbit coupling, which would split Pt 5d."], "values": {"filled_shells": {"Pd 4d": {"electrons_per_atom": 9.3, "centre_eV": -2.79, "lower_mark_eV": -5.5, "upper_mark_eV": -0.5}, "Pt 5d": {"electrons_per_atom": 9.0, "centre_eV": -3.31, "lower_mark_eV": -5.9, "upper_mark_eV": -0.7}, "Zn 3d": {"electrons_per_atom": 10.0, "centre_eV": -7.15, "lower_mark_eV": -7.5, "upper_mark_eV": -5.7}}, "states_at_the_fermi_level_per_eV_per_atom": 1.31, "mean_states_per_eV_per_atom_in_ranges_from_the_fermi_level": {"−1.5 to 0 eV": 1.3, "−0.3 to 0 eV": 1.45, "0 to 0.3 eV": 0.98, "0 to 1.5 eV": 0.51}, "shares_at_the_fermi_level_percent": {"Pt 5d": 74, "Pd 4d": 20, "the rest": 6}, "states_at_the_fermi_level_per_eV_per_atom_of_its_element": {"Pd 4d": 1.56, "Pt 5d": 1.29, "Zn 3d": 0.011}}, "structure": {"cell": {"a": 3.902, "c": 11.837}, "sites": [["Pd", "2g", 0, 0, 0.3326], ["Pt", "1c", 0.5, 0.5, 0], ["Pt", "2e", 0, 0.5, 0.5], ["Pt", "2h", 0.5, 0.5, 0.3302], ["Pt", "4i", 0, 0.5, 0.1625], ["Zn", "1a", 0, 0, 0]], "relaxed_in": "r²SCAN", "starting_structure": "a calculated one from the Alexandria database"}, "ground_state": {"method": "r²SCAN", "program": "our DFT code", "energy_above_hull_meV_per_atom": 0, "magnetic_order": "none"}, "notes_on_the_results": {"notes": ["Within 1.5 eV of the Fermi level the density of states, per eV and atom and averaged over about 0.1 eV, is highest (1.45) at −0.15 eV. Within 1.5 eV of the Fermi level it is lowest (0.22) at the upper end of that range."]}, "run_times": {"this_property": ["Our DFT code, r²SCAN single point with density of states (12 atoms, 243 k-points, 1,734-point k-mesh for the density of states): 21 s on 16 vCPUs (AMD EPYC)."]}}